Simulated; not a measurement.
{"formula": "K(UO2)2(C2O4)2(OH)·2H2O", "space_group": "P2_1/m", "property": "magnetic ground state among collinear orders", "method": {"name": "r²SCAN+U (U = 1 eV on uranium)", "program": "dft", "known_error": "On oxides and halides of Ce and uranium we have tested it on only two measured magnets, which are too few to give its error."}, "notes": ["The values leave out spin–orbit coupling.", "In our tests on UO₂, CeO₂ and CeF₃, the gap in r²SCAN+U was about 1 to 3 eV too narrow (against the measured gaps in Chen and Kaltsoyannis, J. Phys. Chem. C 126, 11426, 2022; Lukens et al., Chemical Science, 2023; and Itoh et al., Journal of Luminescence, 2009).", "With spin–orbit coupling a gap in r²SCAN+U is usually too narrow, so it needn't be nearer the real one than the gap without."], "caution": "Some of these results are doubtful; see the notes after them.", "structure": {"cell": {"a": 5.739, "b": 13.69, "c": 9.312, "beta": 98.7}, "sites": [["K", "2e", 0.1894, 0.25, 0.0772], ["U", "4f", 0.2939, 0.591, 0.2681], ["H", "2e", 0.4884, 0.25, 0.5825], ["H", "4f", 0.2211, 0.1938, 0.3944], ["H", "4f", 0.2192, 0.6952, 0.7005], ["C", "4f", 0.011, 0.5484, 0.541], ["C", "4f", 0.4546, 0.0506, 0.0168], ["O", "2e", 0.3247, 0.25, 0.4071], ["O", "2e", 0.6063, 0.25, 0.672], ["O", "2e", 0.7971, 0.25, 0.2364], ["O", "4f", 0.0299, 0.628, 0.1565], ["O", "4f", 0.0845, 0.0537, 0.3466], ["O", "4f", 0.1217, 0.6156, 0.4897], ["O", "4f", 0.3388, 0.0561, 0.1202], ["O", "4f", 0.4364, 0.056, 0.626], ["O", "4f", 0.4965, 0.6197, 0.0618]], "relaxed_in": "r²SCAN+U (U = 1 eV on uranium)", "starting_structure": "a calculated one from the Materials Project"}, "values": {"magnetic_order": "none", "kind_of_order_is_decided_in_this_method": true, "net_moment_μB_per_formula_unit": 0.0}, "ground_state": {"method": "r²SCAN+U", "program": "dft", "energy_above_hull_meV_per_atom": 65}, "notes_on_the_results": {"notes": ["No moments survive from a start with parallel spins.", "The ground state's band edges weren't searched for again with spin–orbit coupling, so its gap with that may be too wide."]}}